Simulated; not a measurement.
{"formula": "Y2Mg2Ni15", "space_group": "R-3m", "property": "plasma frequency and Fermi velocity", "method": {"name": "r²SCAN", "program": "The DFT code and BoltzTraP2 26.3.1", "known_error": "In our tests on 28 metals, its plasma frequencies missed the measured ones by 13% in the median and were mostly too high, most of all in the magnets Fe and FeSn, at 1.7 and 2.6 times the measured."}, "notes": ["BoltzTraP2 interpolated the bands from 5253 irreducible k-points. The sums over the Fermi surface are at 300 K, without spin–orbit coupling. The plasma frequency is Drude's, unscreened. All electrons are taken to have one mean free path λ, which isn't calculated. Correlations that make electrons heavier are left out.", "These are the figures of the magnetic order that is given, and can change much with that order."], "caution": "The crystal's structure or ground state is in some doubt; see the notes after the results.", "structure": {"cell": {"a": 8.308, "c": 12.173}, "sites": [["Y", "6c", 0, 0, 0.3512], ["Mg", "6c", 0, 0, 0.103], ["Ni", "9d", 0.5, 0, 0.5], ["Ni", "18f", 0.3026, 0, 0], ["Ni", "18h", 0.1655, 0.8345, 0.4899]], "relaxed_in": "r²SCAN", "starting_structure": "a calculated one from the Alexandria database"}, "values": {"plasma_frequency_eV": 3.28, "rms_fermi_velocity_1e5_m_per_s": 2.6, "resistivity_times_mean_free_path_1e-16_ohm_m2": 14.7, "lowest_plasma_frequency_eV": 3.13, "highest_plasma_frequency_eV": 3.35, "resistivity_times_mean_free_path_along_best_axis_1e-16_ohm_m2": 14.6, "resistivity_times_mean_free_path_along_worst_axis_1e-16_ohm_m2": 14.8, "spin_polarisation_of_current_percent": 43}, "ground_state": {"method": "r²SCAN", "program": "dft", "energy_above_hull_meV_per_atom": 50, "magnetic_order": "ferromagnetic"}, "notes_on_the_results": {"notes": ["The plasma frequency is 3.35 eV in the ab plane and 3.13 along c, with a root mean square of 3.28.", "The resistivity times λ is 14.6 × 10⁻¹⁶ Ω m² in the ab plane and 14.8 along c, with a harmonic mean of 14.7.", "The mean plasma frequency is 2.77 eV for the majority spin and 1.75 eV for the minority spin, which add in squares. In these sums the two spins have 0.18 and 0.60 states per eV and atom, with root-mean-square velocities of 4.56 and 1.59 × 10⁵ m/s. With one relaxation time, the current's spin polarisation is 43%, in favour of the majority spin.", "The remaining notes are on the crystal's structure and ground state.", "DFT often gives a metal weak moments that the real one lacks, so this one's may not be real."]}, "run_times": {"this_property": ["r²SCAN single point with band energies, 47 runs (19 atoms, 400 k-points, spin-polarised): from 40 s (bands at 145 k-points) to 3.1 min (bands at 236 k-points) on 16 vCPUs, summing to 57 min.", "BoltzTraP2, band interpolation and Boltzmann transport, 5 runs (19 atoms): from 7 s (27 bands, 290 irreducible k-points) to 47 s (27 bands, 2,128 irreducible k-points) on 4 vCPUs (AMD EPYC), summing to 84 s.", "BoltzTraP2, band interpolation and Boltzmann transport (19 atoms, 27 bands, 5,253 irreducible k-points): 2.1 min on 32 vCPUs (AMD EPYC).", "Together these used 16 vCPU-hours."]}}